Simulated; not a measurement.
{"title": "Pd dissolved in Zr", "series": ["Guests in Zr, between the sites", "Guests in Zr, on the host's site", "Pd in elemental metals, between the sites", "Pd in elemental metals, on the host's site"], "method": "Plane-wave PAW DFT in our DFT code, in a neutral periodic cell of the ideal crystal, of fixed size, at 0 K, with no zero-point energy or spin–orbit coupling. The learned potential PET-MAD-S 1.6 proposed starting structures, and gives none of the values. r²SCAN relaxed them with quicker settings: a 2×2×2 k-mesh, a smearing of 0.2 eV, coarser grids, larger cores for a host's late metals, and plane waves that fade out around 390 eV. r²SCAN's energies are single points at those structures, on a 5×5×4 mesh (interpolated from a coarser one) with that cutoff at 390 eV and a search for lower electronic and magnetic states, and are extrapolated from a smearing of 0.1 eV to none. PBEsol, RPBE and optB86b-vdW gave single points on the coarse mesh, with spin only where r²SCAN has moments and with those structures stretched to each one's own lattice, and take r²SCAN's correction for the mesh.", "definitions": "A solution energy is that of putting one guest atom in the crystal, and is positive where that costs energy. The guest comes from face-centred cubic Pd. A removed host atom joins the host. A relaxation volume is by how much the defect would swell the crystal at a fixed shape (which the bulk modulus also assumes), from the cell's pressure. The strain energy is roughly what that swelling would take off the solution energy, and hasn't been taken off. A route's highest saddle includes the making of any vacancy, and so is its activation energy in equilibrium, along its easiest direction. Routes and sites that aren't listed aren't compared, and may be lower.", "known_errors": "These solution energies haven't been checked against measurements. Fast diffusers' activation energies in Ti and Zr were on average 24% off the measured ones. That misses our mark for the values. In metals, solutes' activation energies by vacancies were on average 6% off the measured ones, and their differences 74%. That misses our mark for the differences. In tests, a final mesh 1.6 times as dense moved 9 solution energies by 0.03 eV on average (0.9% of their size, and 0.06 eV at most). Cells of twice the size moved 15 solution energies by 0.05 eV on average (1.4% of their size, and 0.19 eV at most). VASP in our DFT code's place moved 9 solution energies by 0.01 eV on average (0.3% of their size, and 0.03 eV at most).", "host": {"name": "Zr", "structure": "hexagonal close-packed", "space_group": "P6_3/mmc (194)", "r²SCAN lattice constants, Å": [3.245, 3.245, 5.155], "r²SCAN bulk modulus, GPa": 95, "supercell": "96 sites, at least 12.98 Å from their images"}, "sites": {"on the Zr site": {"solution energy, eV": {"r²SCAN": -0.51, "PBEsol": -0.65, "RPBE": -0.6, "optB86b-vdW": -0.67}, "agreement": "r²SCAN, PBEsol, RPBE and optB86b-vdW put it from -0.67 to -0.51 eV, a spread of 31% of r²SCAN's value.", "in r²SCAN": {"guest's nearest atoms' distances, Å": {"Zr": [3.1, 3.1, 3.11, 3.11, 3.11, 3.11, 3.21, 3.21, 3.21, 3.22, 3.22, 3.22]}, "guest's moment, μB": 0.0, "relaxation volume, Å³": -12.0, "those distances in the perfect crystal, Å": {"Zr": [3.19, 3.19, 3.19, 3.19, 3.19, 3.19, 3.24, 3.24, 3.24, 3.24, 3.24, 3.24]}, "guest's distance from the site, Å": 0.0, "largest move of a host atom, Å": 0.09, "strain energy of the fixed cell, eV": 0.02, "atoms around the guest (x y z from it, Å)": "Zr 1.58 -0.91 2.51; Zr 1.58 -0.92 -2.51; Zr 0.00 1.83 2.51; Zr -1.59 -0.92 2.51; Zr 0.00 1.83 -2.51; Zr -1.59 -0.91 -2.51; Zr 1.55 -2.81 0.00; Zr 3.21 0.06 0.00; Zr 1.65 2.75 0.00; Zr -1.56 -2.81 0.00; Zr -3.22 0.06 0.00; Zr -1.67 2.76 0.00"}}, "added, as an interstitial": {"solution energy, eV": {"r²SCAN": 0.79, "PBEsol": 0.8, "RPBE": 0.91, "optB86b-vdW": 0.85}, "agreement": "r²SCAN, PBEsol, RPBE and optB86b-vdW put it from 0.79 to 0.91 eV, a spread of 15% of r²SCAN's value.", "in r²SCAN": {"form": "The guest lies off the sites, 1.09 Å from the nearest. Empty or shared site: Zr (1.1 Å from the guest). An atom of Zr lies off the sites, 2.52 Å from the guest.", "guest's nearest atoms' distances, Å": {"Zr": [2.52, 2.54, 2.68, 2.68, 3.02, 3.17, 3.18, 3.28]}, "guest's moment, μB": 0.0, "relaxation volume, Å³": 17.2, "atoms around the guest (x y z from it, Å)": "Zr -2.10 1.21 -0.71; Zr 0.94 -0.55 2.30; Zr 2.57 0.51 -0.54; Zr 0.84 -2.49 -0.54; Zr 0.69 -0.40 -2.91; Zr -0.78 2.31 2.03; Zr -2.39 -0.48 2.03; Zr 0.80 3.12 -0.61; Zr -2.31 -2.26 -0.61", "strain energy of the fixed cell, eV": 0.04}}}, "compared": {"lowest of these sites": {"r²SCAN": "Zr site", "PBEsol": "Zr site", "RPBE": "Zr site", "optB86b-vdW": "Zr site"}, "each route's highest saddle over the guest on its lowest site, eV": {"as an interstitial": {"r²SCAN": 1.48, "PBEsol": 1.63, "RPBE": 1.63, "optB86b-vdW": 1.67}, "by vacancies": {"r²SCAN": 3.01, "PBEsol": 2.93, "RPBE": 2.67, "optB86b-vdW": 2.88}}, "lowest of these routes": {"r²SCAN": "as an interstitial", "PBEsol": "as an interstitial", "RPBE": "as an interstitial", "optB86b-vdW": "as an interstitial"}}, "run_times": ["r²SCAN relaxation of the perfect supercell, in our DFT code (96 atoms): 91 s on 16 vCPUs (AMD EPYC).", "r²SCAN single points at the full cutoff, on the fine mesh with a search for lower electronic states, and on the coarse mesh, in our DFT code (96 atoms): 557 s on 16 vCPUs (AMD EPYC).", "single points in PBEsol, RPBE, optB86b-vdW, in our DFT code (96 atoms): 147 s on 8 vCPUs (AMD EPYC).", "relaxations of a reference crystal or molecule in each functional, in our DFT code, 4 runs (1 to 2 atoms): 6 to 13 s each on 8 vCPUs (AMD EPYC, Intel Xeon).", "a search for single sites' forms with the learned potential PET-MAD-S 1.6, which only proposes structures (96 atoms): 74 s on 4 vCPUs (AMD EPYC).", "r²SCAN relaxations of one site, in our DFT code (96 atoms): 196 s on 8 vCPUs (AMD EPYC 9755).", "r²SCAN single points at the full cutoff, on the fine mesh with a search for lower electronic states, and on the coarse mesh, in our DFT code, 5 runs (96 to 97 atoms): 37 to 48 s each on one H100.", "single points in PBEsol, RPBE, optB86b-vdW, in our DFT code, 2 runs (96 to 97 atoms): 11 to 28 s each on one H100.", "a search for forms and paths with the learned potential PET-MAD-S 1.6, which only proposes structures (97 atoms): 475 s on 8 vCPUs (AMD EPYC).", "a stretch of the search for the lowest path, which is many r²SCAN relaxations and elastic bands, in our DFT code (97 atoms): 823 s on one H100."]}